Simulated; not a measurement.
{"material": "amorphous SiO₂/largely crystalline HfO₂ with an oxide layer of Bi, at 3.6×10¹⁴ cations/cm²", "family": "thinner and thicker dipole layers between amorphous silica and largely crystalline hafnia", "design": {"dopant": "Bi", "codopant": null, "share": 50, "cations": 4}, "added_cations_1e14_per_cm2": {"Bi": 3.63}, "method": "Learned potentials made this structure. NEP89 quenched the two films, and PET-MAD relaxed them, and then, with every mass set to 25 u, melted the middle of the stack at 5000 K, held it at 3200 K for 4.5 ps, cooled it to 1400 K in 9 ps and then to 100 K, and relaxed it. r²SCAN at 500 eV (PAW, Γ point, dipole correction) then relaxed it for up to 12 steps, towards 0.12 eV/Å. Atoms tagged 0 stayed where the potentials put them, and those tagged 2 moved as one body. The undoped stacks' and crystalline oxides' values were calculated beforehand in the DFT code, with the same PAW files. A threshold shift is the vacuum step of a blank, which is the same stack with a layer of HfO₂, less this stack's. The blank's layer has as many cations as this one. What HSE06 adds to the blank is taken from a blank with eight. No cell was tested for whether bonds still join the silica to the hafnia.", "check_against_measurements": "At this dose the method failed its check. With La, Al and Y, mean shifts from the blank were 0.165 V off, where predicting no shift gives 0.166, though the three came out in the measured order. From the stack with no layer, which wasn't the check's zero, they were 0.05 V off. The measured values were interpolated or scaled from other doses, and the other elements and quantities are unchecked at this one. No measured shift was compared for Bi.", "limits": "There is no silicon channel, gate metal or fixed charge, and the layer was put at the interface by hand. The potentials have no explicit long-range electrostatics. PET-MAD's energies favour large dipoles more than r²SCAN's do, so it probably exaggerates differences between layers. The slab's free faces can set its gap. The melt's height is fixed by an assumed volume for each oxide, which the added thickness mostly repeats.", "note": "This is one small glass. Its step scatters from glass to glass by 0.6 to 1.2 V, depending on the layer, so only the mean of many is a prediction. A state's shares are as the DFT code divides it among the atoms, and another division would give other shares.", "zero_of_the_shifts": "The blank only adds HfO₂ to HfO₂, which should shift nothing, yet its vacuum step lies 0.21 ± 0.05 V from that of the stack with no layer, for an unknown cause. So the zero of these shifts is unsure by about that much, and those from the blank were mostly more negative than the measured ones.", "threshold_shift_of_all_cells_V": {"mean": -0.483, "standard_error": 0.069, "cells": 128, "mean_from_the_stack_with_no_layer": -0.269}, "r2SCAN": {"vacuum_step_hafnia_less_silica_eV": -0.667, "slab_gap_eV": 3.762, "highest_filled_state_shares": {"O": 0.95, "Si": 0.0, "Hf": 0.05, "Bi": 0.0}, "lowest_empty_state_shares": {"O": 0.44, "Si": 0.0, "Hf": 0.2, "Bi": 0.36}, "threshold_shift_V": -1.005, "largest_force_left_eV_per_angstrom": 0.082, "dopants": {"Bi": {"effective_coordination_number": 3.48, "oxygen_bond_angstrom": 2.166, "share_of_its_oxygens_on_Si": 0.14, "share_of_its_oxygens_on_Hf": 0.86}}, "Si_O_Si_bridges": 44, "oxygens_on_one_Si": 8, "O_O_bonds": 0}, "structure_from_the_learned_potentials": {"cell_angstrom": [10.5, 10.5, 28.0], "elements": "O Si O O O O O O O O O O O Si Si Si O O Si Si O O O O Si Si O Si Si O Si O Si O O O O Si O Si Si O O O Si O O O O O Si O O O O O O O Si O Si O Si O O Si Si Si Si O O O Hf O O Hf Hf O O O O O O O O O O O O Hf O O O Hf O Hf O O O O O O Hf O Hf O O Hf Hf Hf O O Hf O O O Hf Hf O O O O Hf O Hf Hf O Hf O Hf O Hf O O Hf Hf O O O Hf O O O Hf O Bi O Bi O Bi Bi O O O", "tags": "0110011100010000110011011111000110010011100000101001011000011110001100111112112222211121222111121121222111221121222211221121212211222112221112121111111111", "positions_angstrom": [[9.02, 7.674, 6.022], [7.118, 7.51, 13.552], [2.957, 7.281, 11.27], [6.569, 7.898, 8.632], [5.704, 0.952, 7.673], [2.848, 9.469, 12.76], [6.708, 5.954, 13.388], [2.364, 1.939, 9.492], [7.184, 9.766, 6.084], [5.627, 4.313, 5.456], [6.888, 3.154, 7.34], [1.161, 3.43, 11.53], [9.786, 10.264, 5.981], [10.114, 6.482, 6.36], [3.222, 9.884, 6.302], [6.782, 3.162, 5.712], [10.028, 8.75, 12.292], [1.575, 7.44, 13.685], [4.653, 4.762, 6.721], [9.652, 3.538, 5.996], [5.523, 5.668, 10.174], [0.689, 7.888, 10.115], [3.261, 10.345, 7.854], [5.79, 2.885, 9.699], [6.201, 4.414, 13.514], [2.004, 6.975, 9.924], [2.464, 10.019, 10.248], [10.01, 7.604, 11.18], [9.175, 4.836, 8.618], [6.327, 1.685, 5.222], [5.993, 0.391, 6.149], [7.283, 9.938, 10.272], [3.34, 10.44, 11.583], [0.166, 2.249, 5.855], [3.303, 5.57, 6.297], [10.289, 6.042, 11.761], [5.41, 5.811, 7.687], [2.508, 6.942, 6.714], [4.946, 10.256, 11.402], [5.224, 4.123, 10.628], [7.829, 8.718, 9.352], [2.224, 7.022, 8.306], [3.272, 8.268, 6.221], [9.987, 6.098, 7.952], [8.67, 9.215, 6.512], [1.891, 0.118, 5.68], [8.621, 7.671, 10.318], [4.352, 3.371, 7.558], [7.165, 0.543, 12.749], [10.084, 5.055, 5.549], [0.534, 0.724, 6.384], [9.731, 4.256, 10.014], [1.067, 7.062, 6.002], [2.999, 1.49, 11.942], [6.034, 3.869, 11.989], [8.748, 9.251, 8.134], [8.274, 3.358, 5.14], [9.363, 3.619, 7.579], [5.638, 2.512, 8.146], [3.661, 3.835, 10.865], [6.521, 9.968, 11.726], [4.809, 4.287, 14.312], [0.462, 4.784, 10.921], [4.597, 10.316, 5.582], [0.81, 0.624, 8.013], [6.348, 6.304, 8.887], [2.521, 2.683, 10.937], [2.932, 7.831, 12.861], [2.168, 0.381, 8.903], [7.698, 5.417, 8.882], [6.694, 8.446, 12.32], [1.644, 5.402, 10.04], [1.979, 7.76, 18.35], [8.247, 5.093, 17.163], [7.017, 8.736, 19.262], [1.901, 0.679, 22.427], [1.851, 3.895, 18.372], [6.16, 6.743, 17.022], [3.65, 7.078, 22.859], [3.65, 9.885, 22.8], [7.148, 9.887, 22.807], [7.151, 1.828, 22.858], [3.65, 4.635, 22.805], [6.629, 0.642, 18.173], [2.854, 7.226, 16.515], [0.268, 10.318, 15.051], [8.89, 4.682, 20.851], [8.825, 1.84, 16.604], [8.899, 7.403, 21.043], [8.899, 0.681, 22.43], [5.398, 9.93, 20.846], [5.189, 2.33, 16.657], [0.198, 3.729, 16.614], [5.234, 9.62, 18.665], [0.244, 8.45, 19.251], [1.9, 5.93, 22.432], [1.271, 5.845, 18.02], [4.945, 9.369, 16.702], [8.889, 9.931, 20.845], [10.224, 0.471, 18.626], [7.148, 4.638, 22.813], [5.399, 4.682, 20.85], [5.401, 0.68, 22.431], [3.684, 3.399, 19.189], [4.713, 7.646, 15.837], [3.728, 8.278, 19.209], [3.65, 1.826, 22.857], [0.151, 3.266, 21.331], [8.212, 7.3, 16.263], [1.703, 0.485, 18.763], [1.898, 4.677, 20.849], [7.331, 3.392, 14.073], [3.652, 8.516, 21.328], [1.901, 2.151, 21.04], [5.4, 7.403, 21.046], [1.897, 9.926, 20.844], [0.009, 8.576, 14.234], [9.058, 3.386, 17.836], [0.148, 9.885, 22.797], [0.151, 7.078, 22.857], [4.017, 0.711, 18.942], [1.883, 1.998, 17.51], [0.151, 8.515, 21.327], [3.002, 4.42, 16.682], [7.15, 3.271, 21.334], [8.999, 9.37, 18.707], [7.152, 7.079, 22.86], [3.651, 3.267, 21.331], [10.302, 7.37, 15.929], [0.41, 1.78, 15.497], [0.152, 1.826, 22.856], [8.899, 5.932, 22.434], [5.402, 2.153, 21.045], [7.133, 3.276, 19.042], [3.768, 3.107, 15.515], [5.401, 5.931, 22.435], [8.9, 2.155, 21.043], [0.149, 4.636, 22.802], [1.959, 9.554, 17.544], [5.328, 2.284, 18.623], [8.33, 9.339, 16.708], [1.9, 7.4, 21.042], [0.067, 3.352, 19.211], [7.15, 8.52, 21.331], [8.739, 7.326, 18.177], [8.37, 2.346, 12.55], [4.15, 7.444, 13.85], [7.178, 0.586, 16.1], [6.559, 8.087, 14.958], [1.293, 5.736, 15.786], [7.144, 6.004, 18.832], [9.854, 2.194, 13.926], [2.176, 2.297, 14.758], [8.672, 7.489, 14.089]]}, "structure_after_r2SCAN": {"cell_angstrom": [10.5, 10.5, 28.0], "elements": "O Si O O O O O O O O O O O Si Si Si O O Si Si O O O O Si Si O Si Si O Si O Si O O O O Si O Si Si O O O Si O O O O O Si O O O O O O O Si O Si O Si O O Si Si Si Si O O O Hf O O Hf Hf O O O O O O O O O O O O Hf O O O Hf O Hf O O O O O O Hf O Hf O O Hf Hf Hf O O Hf O O O Hf Hf O O O O Hf O Hf Hf O Hf O Hf O Hf O O Hf Hf O O O Hf O O O Hf O Bi O Bi O Bi Bi O O O", "tags": "0110011100010000110011011111000110010011100000101001011000011110001100111112112222211121222111121121222111221121222211221121212211222112221112121111111111", "positions_angstrom": [[9.02, 7.674, 6.022], [6.813, 7.437, 13.493], [2.942, 7.229, 11.165], [6.569, 7.898, 8.632], [5.704, 0.952, 7.673], [2.904, 9.356, 12.726], [6.491, 5.843, 13.45], [2.375, 1.927, 9.492], [7.184, 9.766, 6.084], [5.627, 4.313, 5.456], [6.888, 3.154, 7.34], [1.138, 3.397, 11.539], [9.786, 10.264, 5.981], [10.114, 6.482, 6.36], [3.222, 9.884, 6.302], [6.782, 3.162, 5.712], [9.933, 8.66, 12.288], [1.485, 7.293, 13.522], [4.653, 4.762, 6.721], [9.652, 3.538, 5.996], [5.532, 5.64, 10.176], [0.634, 7.834, 10.106], [3.261, 10.345, 7.854], [5.772, 2.878, 9.698], [6.057, 4.278, 13.558], [1.946, 6.924, 9.891], [2.384, 9.999, 10.242], [9.95, 7.542, 11.16], [9.175, 4.836, 8.618], [6.327, 1.685, 5.222], [5.993, 0.391, 6.149], [7.273, 9.908, 10.288], [3.29, 10.391, 11.563], [0.166, 2.249, 5.855], [3.303, 5.57, 6.297], [10.22, 5.979, 11.738], [5.41, 5.811, 7.687], [2.508, 6.942, 6.714], [4.885, 10.286, 11.28], [5.192, 4.103, 10.631], [7.821, 8.71, 9.347], [2.224, 7.022, 8.306], [3.272, 8.268, 6.221], [9.987, 6.098, 7.952], [8.67, 9.215, 6.512], [1.891, 0.118, 5.68], [8.576, 7.625, 10.288], [4.352, 3.371, 7.558], [7.04, 0.41, 12.788], [10.084, 5.055, 5.549], [0.534, 0.724, 6.384], [9.696, 4.2, 10.002], [1.067, 7.062, 6.002], [2.952, 1.444, 11.95], [5.929, 3.784, 12.017], [8.748, 9.251, 8.134], [8.274, 3.358, 5.14], [9.363, 3.619, 7.579], [5.638, 2.512, 8.146], [3.62, 3.823, 10.854], [6.413, 9.906, 11.685], [4.669, 4.097, 14.374], [0.419, 4.73, 10.911], [4.597, 10.316, 5.582], [0.81, 0.624, 8.013], [6.348, 6.304, 8.887], [2.503, 2.653, 10.947], [2.851, 7.71, 12.761], [2.168, 0.381, 8.903], [7.698, 5.417, 8.882], [6.424, 8.355, 12.236], [1.568, 5.356, 9.994], [1.649, 7.1, 18.249], [7.959, 4.202, 17.278], [6.659, 7.982, 19.2], [1.514, -0.117, 22.398], [1.473, 3.221, 18.353], [6.02, 6.052, 16.657], [3.262, 6.282, 22.83], [3.262, 9.088, 22.771], [6.761, 9.09, 22.778], [6.764, 1.032, 22.829], [3.263, 3.839, 22.776], [6.2, -0.079, 18.098], [2.576, 6.546, 16.42], [0.086, 9.858, 15.099], [8.503, 3.886, 20.822], [8.491, 1.178, 16.544], [8.512, 6.607, 21.015], [8.512, -0.115, 22.401], [5.011, 9.134, 20.817], [4.881, 1.782, 16.62], [-0.076, 3.101, 16.664], [4.86, 8.897, 18.656], [-0.123, 7.71, 19.208], [1.513, 5.133, 22.403], [0.911, 5.193, 17.959], [4.516, 8.59, 16.737], [8.502, 9.134, 20.817], [9.842, -0.199, 18.707], [6.761, 3.841, 22.784], [5.012, 3.885, 20.822], [5.014, -0.116, 22.402], [3.282, 2.637, 19.16], [4.426, 6.991, 15.692], [3.355, 7.535, 19.181], [3.263, 1.03, 22.828], [-0.236, 2.47, 21.303], [7.908, 6.945, 16.065], [1.334, -0.195, 18.786], [1.51, 3.881, 20.82], [7.237, 3.313, 14.101], [3.265, 7.719, 21.3], [1.514, 1.355, 21.011], [5.013, 6.606, 21.017], [1.51, 9.13, 20.815], [-0.151, 8.19, 14.195], [8.656, 2.534, 17.969], [-0.239, 9.089, 22.768], [-0.236, 6.282, 22.828], [3.628, -0.018, 18.919], [1.46, 1.293, 17.5], [-0.236, 7.718, 21.299], [2.712, 3.791, 16.695], [6.763, 2.475, 21.306], [8.666, 8.68, 18.715], [6.764, 6.283, 22.831], [3.264, 2.47, 21.302], [9.98, 6.754, 15.719], [0.279, 1.3, 15.525], [-0.235, 1.03, 22.828], [8.512, 5.136, 22.406], [5.015, 1.357, 21.017], [6.78, 2.411, 19.056], [3.632, 2.715, 15.43], [5.014, 5.134, 22.406], [8.513, 1.358, 21.014], [-0.238, 3.84, 22.774], [1.548, 8.899, 17.518], [4.933, 1.562, 18.602], [8.071, 8.843, 16.697], [1.513, 6.604, 21.013], [-0.25, 2.598, 19.217], [6.762, 7.724, 21.303], [8.41, 6.667, 17.964], [8.27, 2.196, 12.619], [4.021, 7.145, 13.706], [6.822, -0.009, 16.042], [6.237, 7.948, 14.922], [0.906, 5.039, 15.787], [6.857, 5.355, 18.603], [9.725, 1.862, 13.968], [2.043, 1.83, 14.771], [8.377, 7.454, 13.963]]}, "run_times": ["melt and quench of 2 cells with the learned potential PET-MAD, 64 runs (154 atoms): 1,754 to 5,091 s each on 4 vCPUs (AMD EPYC, Intel Xeon).", "r²SCAN relaxation, 128 runs (154 atoms): 95 to 1,143 s each on 16 vCPUs (AMD EPYC, Intel Xeon).", "HSE06 single point, 4 runs (154 atoms): 344 to 1,081 s each on 16 vCPUs (AMD EPYC, Intel Xeon)."]}